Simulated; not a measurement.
{"material": "amorphous Co₇₇B₁₂Fe₁₁", "nominal_atomic_percent": {"B": 12.0, "Co": 77.0, "Fe": 11.0}, "how_its_cells_were_made": "The learned potential PET-OMat-S 1.0 cooled 4 melts of about 100 atoms (starting temperature 2800 to 3100 K) at 76 to 85 K/ps, with its pressure corrected to DFT's, to 45% of their starting temperature, and then to 300 K in a few ps. VASP, in r²SCAN at one k-point, with collinear spin from a ferromagnetic start, then relaxed each glass's atoms and volume at 0 K. So fast a quench leaves more disorder than a real glass has, and the composition may really crystallise or unmix.", "cell": "Number 4 of 4. One cell's values scatter about the glass's.", "atoms_in_the_cell": {"B": 12, "Co": 78, "Fe": 11}, "structure": {"method": "A learned potential's quench, relaxed in r²SCAN by VASP.", "cubic_cell_side_angstrom": 10.15, "positions_angstrom": {"B": [[3.95, 8.11, 9.79], [3.03, 8.27, 3.49], [1.16, 9.44, 1.08], [0.18, 2.06, 0.5], [5.46, 4.25, 8.79], [5.78, 7.87, 5.18], [5.31, 7.25, 6.95], [3.06, 9.78, 7.06], [0.8, 4.98, 9.14], [8.36, 5.74, 0.91], [7.81, 10.02, 6.42], [6.5, 1.48, 4.12]], "Co": [[5.47, 2.72, 2.57], [7.18, 7.3, 1.75], [4.99, 4.84, 1.85], [5.77, 9.05, 0.88], [3.51, 9.35, 1.55], [1.51, 1.0, 7.56], [8.37, 1.39, 4.93], [6.73, 3.45, 4.55], [4.05, 1.36, 6.98], [0.2, 8.26, 9.92], [7.49, 9.65, 2.51], [2.6, 4.51, 8.51], [5.31, 0.41, 2.87], [8.0, 5.41, 4.54], [7.34, 4.57, 2.36], [0.37, 1.19, 4.02], [10.15, 6.68, 8.21], [8.51, 5.92, 6.78], [9.67, 0.48, 1.75], [3.62, 8.0, 7.73], [2.85, 2.04, 9.04], [7.65, 7.66, 4.1], [4.71, 7.04, 1.19], [5.36, 3.6, 6.75], [2.4, 5.26, 5.0], [4.57, 10.08, 9.14], [5.32, 2.12, 8.79], [0.3, 2.53, 6.03], [1.53, 9.57, 3.04], [0.22, 5.98, 0.56], [6.08, 5.74, 5.71], [8.8, 4.79, 9.05], [1.88, 8.78, 5.42], [4.12, 3.66, 0.04], [6.62, 9.73, 4.8], [0.09, 5.34, 4.96], [8.86, 1.39, 7.48], [3.97, 5.5, 6.89], [7.0, 0.24, 8.51], [6.54, 5.72, 7.95], [5.95, 7.92, 8.94], [3.4, 6.25, 3.06], [2.82, 5.5, 0.78], [1.89, 1.11, 0.95], [8.1, 9.31, 0.2], [10.05, 10.11, 6.12], [3.14, 3.51, 2.35], [3.89, 7.25, 5.21], [2.75, 3.29, 6.54], [2.09, 6.9, 9.2], [7.84, 2.04, 2.47], [7.23, 7.98, 6.6], [1.82, 6.68, 6.64], [4.37, 6.04, 9.17], [1.93, 7.55, 1.51], [5.13, 8.28, 3.22], [4.57, 2.04, 4.78], [5.87, 6.12, 3.48], [2.36, 9.42, 9.53], [0.78, 2.6, 2.36], [0.59, 4.64, 7.08], [6.5, 1.02, 0.65], [1.19, 8.75, 7.67], [8.2, 7.1, 9.51], [8.4, 3.62, 6.28], [1.59, 3.59, 0.38], [4.03, 9.73, 4.85], [9.81, 7.63, 5.84], [9.24, 6.05, 2.78], [6.52, 1.57, 6.42], [8.47, 1.9, 9.96], [1.15, 7.22, 3.83], [3.04, 1.3, 3.08], [2.25, 1.02, 5.36], [6.44, 5.61, 0.13], [9.6, 8.17, 1.96], [6.61, 3.32, 0.46], [1.83, 3.19, 4.34]], "Fe": [[4.21, 1.43, 0.89], [9.27, 3.48, 3.8], [7.33, 3.15, 8.27], [0.12, 0.37, 9.38], [8.9, 8.86, 7.94], [9.42, 9.24, 4.06], [4.43, 4.38, 4.43], [0.26, 2.86, 8.61], [9.28, 3.81, 1.15], [5.37, 9.49, 6.87], [1.2, 5.02, 2.66]]}}, "density": {"method": "The volume that VASP's r²SCAN gave after the learned potential's quench.", "known_error": "Against 31 measured amorphous metals it was 3% high on average, and its root-mean-square error in a change was 9%.", "g_per_cm3": 8.48}}